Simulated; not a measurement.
{"formula": "RbKAuSb", "space_group": "Ama2", "property": "Mössbauer parameters", "of": {"nucleus": "197Au"}, "method": {"name": "r²SCAN+rVV10", "program": "dft", "known_error": "Those of linear gold(I) were 11 to 38% too small, and those of square-planar gold(III) up to 1.9 mm/s off, most of all where the measured one is near zero."}, "notes": ["Spin–orbit coupling is left out, which can move the gradients at and beside Au and Sb. In our tests it moved some heavy elements' by next to nothing, and Bi's in Bi₂Se₃ by over half.", "The line was fitted to shifts from −1.47 to +2.45 mm/s, so one outside that range may be further off.", "The remaining notes are on the crystal's structure and ground state.", "The gap in r²SCAN+rVV10 is typically 20 to 30% too narrow, by our tests."], "caution": "The crystal's structure or ground state is in some doubt; see the notes after the results.", "structure": {"cell": {"a": 6.635, "b": 7.874, "c": 10.66}, "sites": [["Rb", "4b", 0.25, 0.1708, 0], ["K", "4b", 0.25, 0.1703, 0.3366], ["Au", "4a", 0, 0, 0.677], ["Sb", "4b", 0.25, 0.2631, 0.6676]], "relaxed_in": "r²SCAN+rVV10", "starting_structure": "a calculated one from the Open Quantum Materials Database"}, "values": {"sites": {"Au": {"isomer_shift_mm_per_s": null, "quadrupole_splitting_mm_per_s": -5.2, "Vzz_1e21_V_per_m2": -49.1, "asymmetry": 0.01, "Vzz_axis": "towards a neighbouring Sb"}}}, "ground_state": {"method": "r²SCAN+rVV10", "program": "dft", "energy_above_hull_meV_per_atom": 6, "magnetic_order": "none"}, "notes_on_the_results": {"notes": ["The parameters are for atoms at rest. Velocities are for the γ ray of 77.3 keV. The splitting has the sign of eQVzz, for the ground level's tabulated quadrupole moment Q of +547 mb (Stone, IAEA, INDC(NDS)-0833, 2021).", "At Au the isomer shift comes out as +3.63 mm/s.", "By Löwdin's projections in the DFT code, Au's d orbitals hold 9.80 electrons, and dxy + dx²−y² − (dxz + dyz)/2 − dz² is +0.14, with z along the axis of Vzz. These counts move charge from anions to cations, so they compare only between sites with like neighbours, and to about 0.03 electron. A positive imbalance makes Vzz more positive, but uneven p orbitals, which aren't counted, often outweigh it.", "The isomer shift is against a source in Pt, from the density at the nucleus by a straight line that is fitted to the measured shifts of 12 sites. It misses those by nearly a fifth of their range, so the shift isn't given as a value.", "The remaining notes are on the crystal's structure and ground state.", "The crystal lies 6 meV per atom above another structure of this formula, one from OQMD in space group P2_1/m."]}, "run_times": {"this_property": ["r²SCAN+rVV10 single point with electric field gradients (8 atoms, 144 k-points): 34 s on 4 vCPUs (Intel Xeon).", "r²SCAN+rVV10 single point (8 atoms, 144 k-points): 29 s on 4 vCPUs (Intel Xeon).", "Together these used 4.2 vCPU-minutes."]}}